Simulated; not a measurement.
{"formula": "Tl2IrBr2F4", "space_group": "C2/m", "property": "Bader charges", "method": {"name": "r²SCAN+rVV10, with Bader's analysis of the density", "program": "our DFT code", "known_error": "In our tests on over 100 crystals, our DFT code's and VASP's mean charges of an element differed by 0.01 e in the median, and by about 0.3 e at most, in perchlorates, where our DFT code's match a calculation with all the electrons."}, "notes": ["A Bader charge is not an oxidation state: in a salt it's usually smaller, and in an alloy it also counts how the atoms share the space.", "Our own script averages the atoms' charges, and gives any maximum of the density on a bond between two like atoms of a non-metal or metalloid to those atoms.", "The values leave out spin–orbit coupling.", "The remaining notes are on the crystal's structure and ground state.", "Without a U, the gap in r²SCAN+rVV10 of a compound with moments on an open d shell can be several times too narrow.", "The magnetic orders were compared without spin–orbit coupling, which is strong on Ir, and can change which is lowest.", "r²SCAN+rVV10 can choose the wrong magnetic order, or give one to a crystal that really has none."], "caution": "The crystal's structure or ground state is in some doubt; see the notes after the results.", "structure": {"cell": {"a": 11.644, "b": 6.371, "c": 5.015, "beta": 91.93}, "sites": [["Tl", "4i", 0.3707, 0, 0.2901], ["Ir", "2a", 0, 0, 0], ["Br", "4i", 0.1878, 0, 0.78], ["F", "8j", 0.0589, 0.2229, 0.2291]], "relaxed_in": "r²SCAN+rVV10", "starting_structure": "a calculated one from the Alexandria database"}, "values": {"mean_charges_e": {"Tl": 0.81, "Ir": 1.76, "Br": -0.39, "F": -0.65}, "mean_basin_volumes_Å3": {"Tl": 27.8, "Ir": 13.3, "Br": 30.2, "F": 14.2}}, "ground_state": {"method": "r²SCAN+rVV10", "program": "our DFT code", "energy_above_hull_meV_per_atom": 44, "magnetic_order": "ferromagnetic", "kind_of_order_is_decided_in_this_method": false}, "notes_on_the_results": {"notes": ["The remaining notes are on the crystal's structure and ground state.", "The magnetic order is undecided, since the lowest states are too close to rank with confidence.", "The gap depends on the order: in r²SCAN+rVV10 and on the same k-points, another state, with opposed spins and no net moment, has a gap that is 0.10 eV wider."]}, "run_times": {"this_property": ["Our DFT code, r²SCAN+rVV10 single point with Bader charges (9 atoms, 256 k-points, spin-polarised): 20 s on 16 vCPUs (Intel Xeon)."]}}